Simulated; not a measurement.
{"formula": "Zr5NiSb3", "space_group": "P6_3/mcm", "property": "vacancy", "of": {"defect": "Zr vacancy", "site": ["Zr", "4d", "1/3", "2/3", 0], "charge": 0}, "method": {"name": "r²SCAN supercell, relaxed in a fixed cell", "program": "dft", "known_error": "In 25 pure metals the vacancy's energy was 0.3 eV from the measured one on average and up to 1.1 eV off; no alloy or metallic compound was checked, and of magnetic compounds only two oxides, whose O vacancies were 0.3 and 0.9 eV too high."}, "notes": ["It is in a supercell of 54 atoms that repeats every 10.4 Å.", "In the compound the chemical potential of Zr is at most its element's, and wherever it is lower, the vacancy costs less by as much.", "An element's sites are numbered in the order in which the structure lists them.", "The values leave out spin–orbit coupling."], "values": {"formation_energy_with_its_atom_put_in_its_element_eV": 1.35, "the_same_with_no_atom_moved_eV": 1.51, "element_as": "ω-Zr (space group P6/mmm, lower in r²SCAN than its usual form)", "change_of_net_moment_muB": 0.0}, "structure": {"cell": {"a": 8.613, "c": 5.785}, "sites": [["Zr", "4d", "1/3", "2/3", 0], ["Zr", "6g", 0.2553, 0, 0.25], ["Ni", "2b", 0, 0, 0], ["Sb", "6g", 0.6115, 0, 0.25]], "relaxed_in": "r²SCAN", "starting_structure": "a calculated one from the Materials Project"}, "ground_state": {"method": "r²SCAN", "program": "dft", "energy_above_hull_meV_per_atom": 0, "magnetic_order": "none"}, "notes_on_the_results": {"notes": ["Of the sites that DFT relaxed, the cheapest is Zr1.", "Relaxing moves the nearest atoms: 2 Zr by 0.11 Å inwards; 6 Sb by 0.03 Å inwards.", "A learned potential (PET-OMat) gave DFT its first guesses, and found no other low minimum by pushing the atoms around this vacancy. Also relaxed: Zr2, 1.00 eV higher (its largest move is Ni's 0.73 Å and its shortest new contact is Ni–Ni at 2.45 Å). That comparison is only on the relaxation's coarser k-points."]}, "run_times": {"this_property": ["The learned potential PET-OMat, relaxations of a supercell with a vacancy (53 atoms, 2 defect positions): 27 s on 16 vCPUs (AMD EPYC).", "r²SCAN relaxation in a fixed cell, 4 runs (3×3×3 k-mesh): from 53 s (54 atoms, 4 steps) to 1.9 min (53 atoms, 8 steps) on 16 vCPUs (AMD EPYC), summing to 5.2 min.", "r²SCAN single point, 10 runs: from 21 s (18 atoms, 384 k-points) to 2.8 min (53 atoms, 3×3×3 k-mesh, spin-polarised) on 16 vCPUs (AMD EPYC), summing to 16 min.", "r²SCAN single point (18 atoms, 81 k-points): 15 s on 4 vCPUs (AMD EPYC).", "Together these used 5.7 vCPU-hours.", "Its runs, timed or not, include those on the perfect crystal, but not any shared ones behind its element's energy."]}}